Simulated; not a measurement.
{"film": "amorphous In–W oxide (In:W = 5:1)", "defect": "a proton", "series": "Protons in whole cells of amorphous oxides, from film to film", "method": "Plane-wave PAW DFT in our DFT code, at the one k-point (¼, ¼, ¼) and at the film's own fixed lattice. r²SCAN found the structures, with the middle of a smooth cutoff at 330 eV in the searches and then at 540 eV. HSE06, DD-PBE0 and HISS are single points at those structures, at 510 eV. DD-PBE0 has 1/ε∞ = 0.258 of exact exchange, by the film's calculated ε∞, and HISS is a double range-separated hybrid. An even number of electrons was relaxed without spin, and then tested for a lower magnetic state in r²SCAN, but in the hybrids' single points only where W has about a fifth or more of r²SCAN's highest filled level. \"HSE06, relaxed\" has each structure converged again in HSE06. The search alone was at the k-point (½, ½, ½). A site is named by the metals about its O in the perfect film. The proton was relaxed from three starts on every O, and from more on the lower ones, with no anneal of the film. The hydride was relaxed in holes throughout the cell, and again about the lowest. No search was made for single electrons on one or two W ions, which r²SCAN may not hold. A minimum or a hop wasn't kept if its atoms that move over 0.5 Å are 20 or more, and form a chain across the cell, and so join their own images. A glass can relax for good when it's disturbed. So at low or limiting minima the defect was undone and the film relaxed, and any gain of over 0.05 eV was added back there, and at each minimum that is nearer to that film than to the first. That test can miss a gain, so a low site may still owe some of its depth to one. It can also find a gain that a form hadn't taken, which puts that form too high. At −1, H was also searched throughout the cell as a hydroxyl beside two electrons that metals trap, mostly by drawing two metals together as the O between them made way, or by making room for a lone pair on any Sn, Sb or Ge. That search was at (¼, ¼, ¼), and passed over any form whose undoing left the glass itself lower. Each such form has its own correction for images. It had no hops, so how fast it arises is unknown. Hops between those minima were then tried in rounds, the likeliest to carry the flow first, by nudged elastic bands or from guessed saddles, and each saddle was converged and relaxed down both sides. It gets the lesser of their gains, and lies no lower than either. A converged elastic band also joins its own ends, at its top, and a low one that failed to was run longer, with twice the images. A band can step over a narrow saddle or a gain, or pass through a minimum or a hop that spans the cell, and so may join its ends too low. The search paired only minima whose O lie within 3.5 Å in the perfect film, and tried at most two hops between two O. But the film can shift two O together, so a last stage also allowed pairs whose O lie further apart, and any hop that was guessed to be low. It tried those that were likely to lower the way across, in up to six rounds. The long-range barrier is the top of the lowest way that was found from a site to its own periodic image, over the cell's lowest site, without the zero-point energy. The diffusivity D is that of one defect in equilibrium on the whole periodic network, as the mean of three axes. The search aims at the lowest way in any direction, so D is often that of one channel, which repeats from cell to cell. Rates are from harmonic transition-state theory with quantum modes and no thermal expansion, times Skodje and Truhlar's tunnelling factor for a parabolic barrier. A prefactor is one saddle's rate divided by exp(−barrier/kT), so it includes the zero-point energy, which the barrier leaves out. Every method's rate has r²SCAN's prefactor, in which any other mode within 15 cm⁻¹ of zero counts as 15. The modes are the whole cell's, at the search's settings. A site's share of the time includes its vibrations' free energy, and a rate from the lowest site counts only for that site's share. Only the sites and saddles that matter most were converged at 540 eV, and have their own hybrids and modes. The rest keep the search's energies, moved as those moved on average, though a hybrid can reorder them by a few tenths of an eV. A step's free energy is never taken as lower than that of either end. Where unconverged minima more than halved D in that way, the weightiest were converged too. A missed hop would make D too low, and a missed deeper site too high. A real film also has rarer and deeper sites than one cell, and other defects that trap, so fewer defects should move more slowly there. A formation energy has the Fermi level at the same method's conduction edge, with the atoms at rest, counts O from ½O₂ and H from ½H₂, and has Kumagai and Oba's correction for a charge's images, as the mean over the cell's converged structures at that charge. The level is the Fermi level at which the lowest forms that were found at the two charges tie, wherever they lie in the cell. It's counted from that edge, so one in the gap is negative. D at the edge is for the Fermi level at the conduction edge, if the proton freely becomes the cell's lowest hydride or, where that was searched, its lowest hydroxyl beside two trapped electrons, which are assumed not to move. It counts H's own three modes in each. A hydride can in fact hop, which may raise it by several decades where the (+1/−1) level is in the gap, while a lower form at −1 would lower it. A metal counts as bonded to O and to H within 2.65 and 2.45 Å for In and 2.55 and 2.25 Å for W. A bond to O is broken or made if it passes that by 0.15 Å on both sides.", "film's_making": "The film is modelled by 6 cubic and periodic cells of 165 atoms, with no surface and no hydrogen of their own. They're fully oxidised (In at +3, W at +6), so no cation dopes them, and they have no carriers. A learned potential cooled each from a melt, at 30 K/ps from 1,900 to 700 K, at no pressure. Its cations began mixed at random, and cells so small can't show whether they would separate. r²SCAN relaxed the cells to zero pressure, though a cube keeps a shear stress, mostly of 1 to 2 GPa, and aged them: it put a vacancy (neutral, and +2) or a proton at each O, or a hydride beside each metal atom, relaxed, undid that and relaxed again, and kept forms that were over 0.04 eV lower with no O–O or metal–metal bond. A wider search can still find lower ones. A sputtered or ALD film isn't made so, and its structure may differ.", "known_errors": "The following tests are of the same methods in amorphous In–Ga–Zn oxides, and not in this film. In six cells of different compositions, r²SCAN's search went on with more starts at every O and about 70% more hops, but within its limits on which minima it pairs. That moved the barrier by at most 0.04 eV (3%), and D at 300 °C by at most 0.4 of a decade. An anneal by a learned potential, of 32 ps at up to 900 K, then led to a deeper site in two, by 0.12 and 0.18 eV (9 and 15% of the barrier, and about a decade in D), or in all six, by up to 0.5, if changes that span the cell count. In 14 cells the lowest site and the two weightiest saddles were converged again in a cell eight times as large, in r²SCAN at the lower cutoff and with no new search. The heights of 27 saddles moved by 0.12 eV (root mean square; 9% of the mean barrier), and by up to 0.3, while 1 didn't converge. None of those cells was of lowered density. Some of a site's depth in a hybrid may be a gain of the film's that r²SCAN lacks. The remaining tests were of single hops in such films. At the full cutoff and with opposite finite differences, 12 hops' r²SCAN prefactors moved by 0.08 of a decade (root mean square; 20%), but the harmonic approximation itself wasn't tested. At the same structures, 31 r²SCAN barriers differed in VASP by 0.05 eV (root mean square; 6%). Against the RPA at the same structures, 36 barriers of defects with H were on average 12% lower in r²SCAN, and 7 to 8% in HSE06 and DD-PBE0, while HISS's scattered by 12%. For 24 of bare vacancies, the root mean square difference was 5% in HSE06 and DD-PBE0, 10% in r²SCAN and 14% in HISS.", "lab_check": "Nothing that this method gives for defects in this film has been checked against measurements. Against six measured amorphous oxides with Sn or Mg, HSE06's gaps were on average 31% too narrow, and HISS's and DD-PBE0's 12 and 15% off (root mean squares). What follows is of the same method in oxides of In, Ga and Zn alone. For H⁺ in crystalline In₂O₃, HSE06's diffusivity at 450 °C was 6 times the measured one, within our bar of 30 times, but its activation energy was 44% (0.21 eV) too high, which misses our bar of 25%. In amorphous InGaZnO₄, HSE06's diffusivity (a geometric mean of eight cells) was off from four measured ones by a factor of 12 (from the logarithms' root mean square), within the bar of 30, being about 12 times too low at 100 °C and 19 times too high at 400. Its activation energy was 54% (0.44 eV) over the slope through those four, which misses the bar of 25%, and the other methods' were 46 to 68% over. The search was widened after the first comparison, in which HSE06 had a factor of 14 and 61%. The four are from one study, by way of a later paper's figure, of films rich in H whose ratio we took to be 1:1:1, and don't lie on one line: deuterium's slope up to 200 °C is 0.89 eV, and H's from 300 °C is 1.29. In crystalline ZnO, where we set no bar as measured slopes disagree, HSE06's diffusivity at 300 °C was about 85 times two measured ones, which traps may lower. Models of films' anneals and transistors' drift that were built on like calculations have missed their tests against measurements.", "cell": {"name": "cell 3", "atoms": "In50 W10 O105", "side_Å": 13.13, "film's_density_g/cm³": 6.73, "defects_per_cm³": "4e+20"}, "search": "468 relaxations and 360 tried hops gave 365 minima and 270 saddles that were kept. Of those, 7 sites and 10 tops were converged at 540 eV and kept, which in r²SCAN at 300 °C have 90% of the defect's time and 64% of the resistance. The main ones are given.", "lowest_sites": [{"site": "O 117 (In3)", "hydrogen": [{"nearest_O_Å": 0.989, "next_O_Å": 1.7, "between_those_O_Å": 2.67, "nearest_O's_metals": "In at 2.08 Å (5 O), In at 2.12 Å (5 O)", "Bader_charge_e": 0.64}], "film's_change": {"furthest_move": "O by 0.85 Å", "move_over_0.5_Å": "2 O and 2 In", "bonds_broken": "3 In–O", "bonds_made": "3 In–O"}, "over_the_lowest_eV": {"r²SCAN": 0.0, "HSE06": 0.0, "DD-PBE0": 0.0, "HISS": 0.0, "HSE06, relaxed": 0.0}, "share_of_the_defect's_time_in_r²SCAN": {"100 °C": "75%", "400 °C": "31%"}}, {"site": "O 117 (In3)", "hydrogen": [{"nearest_O_Å": 0.989, "next_O_Å": 1.7, "between_those_O_Å": 2.66, "nearest_O's_metals": "In at 2.08 Å (5 O), In at 2.13 Å (5 O)", "Bader_charge_e": 0.63}], "film's_change": {"furthest_move": "In by 0.56 Å", "move_over_0.5_Å": "2 In", "bonds_broken": "2 In–O", "bonds_made": "3 In–O"}, "over_the_lowest_eV": {"r²SCAN": 0.05, "HSE06": 0.02, "DD-PBE0": 0.02, "HISS": 0.01, "HSE06, relaxed": 0.04}, "share_of_the_defect's_time_in_r²SCAN": {"100 °C": "10%", "400 °C": "9%"}}], "lowest_way_across_in_r²SCAN": {"steps": 18, "sites": "O 145 (In2W), O 118 (In2W), O 158 (In3), O 142 (In3), O 73 (In3), O 65 (In3W), O 72 (In2W), O 69 (In2W), O 145 (In2W)"}, "limiting_steps": [{"step": "the proton turns on its O", "top": "a saddle", "sites": ["In3"], "H_moves_Å": 2.25, "film's_change": {"furthest_move": "In by 0.35 Å"}, "hydrogen": [{"nearest_O_Å": 0.966, "next_O_Å": 1.97, "between_those_O_Å": 2.68, "nearest_O's_metals": "In at 2.08 Å (7 O), In at 2.16 Å (6 O)", "Bader_charge_e": 0.58}], "atoms_within_3.5_Å_of_the_moving_H_xyz": "H 0.00 0.00 0.00; O -0.45 0.62 0.58; O 1.31 0.36 -1.43; In -0.77 -2.14 0.29; In 0.48 2.25 -0.49; O -0.45 -1.58 -1.74; O 0.88 -1.69 1.46; O -1.49 1.22 -2.01; In -2.20 0.50 1.71; O -2.77 -1.04 -0.28; W 1.46 -1.21 -2.30; O 1.45 2.50 1.33; In -2.38 -0.76 -2.27; O 2.08 -2.41 -1.15", "imaginary_wavenumber_cm⁻¹": 486, "over_the_lowest_site_eV": {"r²SCAN": 1.2, "HSE06": 1.21, "DD-PBE0": 1.22, "HISS": 1.27, "HSE06, relaxed": 1.21}, "prefactor_from_r²SCAN's_lowest_site_THz": {"100 °C": 74.0, "200 °C": 72.0, "300 °C": 72.0, "400 °C": 72.0}, "share_of_the_network's_resistance_in_r²SCAN": {"100 °C": "29%", "400 °C": "11%"}, "sets_the_barrier_in": ["HSE06, relaxed"]}, {"step": "the proton moves to another O", "top": "a saddle", "sites": ["In2W", "In2W"], "H_moves_Å": 2.39, "film's_change": {"furthest_move": "O by 0.82 Å", "move_over_0.5_Å": "4 O, 1 W and 1 In", "bonds_broken": "1 In–O", "bonds_made": "1 In–O and 1 W–O"}, "hydrogen": [{"nearest_O_Å": 1.16, "next_O_Å": 1.26, "between_those_O_Å": 2.3, "nearest_O's_metals": "W at 1.96 Å (6 O), In at 2.05 Å (5 O)", "Bader_charge_e": 0.6}], "atoms_within_3.5_Å_of_the_moving_H_xyz": "H 0.00 0.00 0.00; O 0.15 0.44 -1.06; O -0.59 0.17 1.10; W -1.27 1.66 -0.45; In 1.23 0.91 1.92; O -1.51 -1.85 -0.78; O 0.75 2.39 0.33; In -0.30 -1.14 -2.27; In -1.28 -1.85 1.34; O 0.71 -2.52 0.78; O -2.64 0.87 -1.23; O 1.85 -1.53 -2.11; O 2.17 -1.08 2.32; O -2.12 2.47 0.95", "imaginary_wavenumber_cm⁻¹": 868, "over_the_lowest_site_eV": {"r²SCAN": 1.22, "HSE06": 1.22, "DD-PBE0": 1.24, "HISS": 1.39, "HSE06, relaxed": 1.2}, "prefactor_from_r²SCAN's_lowest_site_THz": {"100 °C": 120.0, "200 °C": 56.0, "300 °C": 36.0, "400 °C": 27.0}, "share_of_the_network's_resistance_in_r²SCAN": {"100 °C": "23%", "400 °C": "10%"}, "sets_the_barrier_in": ["r²SCAN", "HSE06", "DD-PBE0", "HISS"]}, {"step": "the proton turns on its O", "top": "a saddle", "sites": ["In3"], "H_moves_Å": 2.39, "film's_change": {"furthest_move": "O by 0.45 Å"}, "hydrogen": [{"nearest_O_Å": 0.97, "next_O_Å": 2.22, "between_those_O_Å": 3.04, "nearest_O's_metals": "In at 2.14 Å (5 O), In at 2.18 Å (6 O)", "Bader_charge_e": 0.55}], "atoms_within_3.5_Å_of_the_moving_H_xyz": "H 0.00 0.00 0.00; O -0.70 0.11 0.66; O 1.79 -1.25 -0.43; In 1.96 0.78 0.71; In -2.13 -0.40 -0.91; O 1.46 1.32 -1.35; O -0.72 -0.35 -2.44; In -0.94 1.80 1.96; In 0.45 -2.03 -2.07; O -1.33 -2.58 -0.87; O -0.09 -2.68 1.64; O -2.23 1.69 -1.44; O -0.50 3.19 0.46; O 1.19 1.93 2.36; In 0.25 1.25 -3.25", "imaginary_wavenumber_cm⁻¹": 551, "over_the_lowest_site_eV": {"r²SCAN": 1.29, "HSE06": 1.24, "DD-PBE0": 1.24, "HISS": 1.26, "HSE06, relaxed": 1.24}, "prefactor_from_r²SCAN's_lowest_site_THz": {"100 °C": 30.0, "200 °C": 31.0, "300 °C": 32.0, "400 °C": 33.0}, "share_of_the_network's_resistance_in_r²SCAN": {"100 °C": "7%", "400 °C": "8%"}}], "long-range_barrier_eV": {"r²SCAN": 1.22, "HSE06": 1.23, "DD-PBE0": 1.24, "HISS": 1.39, "HSE06, relaxed": 1.21}, "its_range_across_methods": {"eV": 0.18, "percent_of_their_mean": 14}, "that_barrier_plus_the_lowest_site's_formation_energy_eV": {"r²SCAN": 0.27, "HSE06": 0.48, "DD-PBE0": 0.84, "HISS": 0.97, "HSE06, relaxed": 0.51}, "level_(+1/−1)_between_the_lowest_forms,_with_H⁻_alone_at_−1,_from_the_conduction_edge_eV": {"r²SCAN": 0.73, "HSE06": 0.57, "DD-PBE0": 0.21, "HISS": 0.22, "HSE06, relaxed": 0.53}, "that_level_with_the_lower_of_H⁻_and_a_hydroxyl_beside_two_trapped_electrons_eV": {"r²SCAN": 0.25, "HSE06": 0.07, "DD-PBE0": -0.28, "HISS": -0.21, "HSE06, relaxed": 0.04}, "methods_agree_on_that_one's_sign": false, "diffusivity": {"100 °C": {"log10_of_D_in_cm²/s": {"r²SCAN": -17.0, "HSE06": -16.8, "DD-PBE0": -16.9, "HISS": -18.0, "HSE06, relaxed": -16.7}, "range_in_decades": 1.3, "log10_of_D_at_the_edge": {"r²SCAN": -17.0, "HSE06": -16.8, "DD-PBE0": -24.1, "HISS": -23.3, "HSE06, relaxed": -16.7}, "proton's_over_deuteron's_in_r²SCAN": 2.2}, "200 °C": {"log10_of_D_in_cm²/s": {"r²SCAN": -13.8, "HSE06": -13.5, "DD-PBE0": -13.6, "HISS": -14.5, "HSE06, relaxed": -13.5}, "range_in_decades": 1.0, "log10_of_D_at_the_edge": {"r²SCAN": -13.8, "HSE06": -13.5, "DD-PBE0": -19.2, "HISS": -18.5, "HSE06, relaxed": -13.5}, "proton's_over_deuteron's_in_r²SCAN": 1.9}, "300 °C": {"log10_of_D_in_cm²/s": {"r²SCAN": -11.7, "HISS": -12.3, "HSE06, relaxed": -11.4}, "range_in_decades": 0.8, "log10_of_D_at_the_edge": {"r²SCAN": -11.7}, "proton's_over_deuteron's_in_r²SCAN": 1.8}, "400 °C": {"log10_of_D_in_cm²/s": {"r²SCAN": -10.2, "HSE06": -10.1, "DD-PBE0": -10.1, "HISS": -10.7, "HSE06, relaxed": -10.0}, "range_in_decades": 0.7, "log10_of_D_at_the_edge": {"r²SCAN": -10.2, "HSE06": -10.1, "DD-PBE0": -13.7, "HISS": -13.2, "HSE06, relaxed": -10.1}, "proton's_over_deuteron's_in_r²SCAN": 1.6}}, "Arrhenius_fit_of_D": {"activation_energy_eV": {"r²SCAN": 1.13, "HSE06": 1.12, "DD-PBE0": 1.12, "HISS": 1.21, "HSE06, relaxed": 1.11}, "log10_of_D0_in_cm²/s": {"r²SCAN": -1.8, "HSE06": -1.7, "DD-PBE0": -1.7, "HISS": -1.7, "HSE06, relaxed": -1.7}}, "notes": ["The defect was undone at 42 minima of charge +1, and the film gained under 0.05 eV at each.", "At 1 of the converged sites and tops the run in relaxed HSE06 failed or moved away, so the HSE06 single point stands in, plus the others' mean change on relaxing."], "run_times": ["rough r²SCAN relaxations of a search, in our DFT code, 48 runs (165 atoms): 40 to 428 s each on 4 vCPUs (AMD EPYC, AMD EPYC 9755, Intel Xeon).", "rough r²SCAN searches for saddles, from guesses or nudged elastic bands, with their descents, in our DFT code, 357 runs (166 atoms): 112 to 2,914 s each on 4 vCPUs (AMD EPYC, AMD EPYC 9755, Intel Xeon).", "rough r²SCAN nudged elastic bands with twice the images, and their saddles and descents, in our DFT code (166 atoms): 968 s on 8 vCPUs (Intel Xeon).", "r²SCAN relaxation and single point, in our DFT code, 8 runs (166 atoms): 277 to 836 s each on 8 vCPUs (AMD EPYC, AMD EPYC 9755, Intel Xeon).", "single points in HSE06, DD-PBE0, HISS, with the search for lower states, in our DFT code, 17 runs (166 atoms): 44 to 60 s each on one H100.", "HSE06 relaxation and single point, in our DFT code, 8 runs (166 atoms): 25 to 38 s each on one H100.", "the whole cell's rough r²SCAN force constants, by finite differences, in our DFT code, 9 runs (166 atoms): 132 to 250 s each on one H100.", "the whole cell's rough r²SCAN force constants, by finite differences, in our DFT code, 7 runs (166 atoms): 2,464 to 4,467 s each on 16 vCPUs (AMD EPYC, AMD EPYC 9755, Intel Xeon).", "r²SCAN saddle search and single point, in our DFT code, 9 runs (166 atoms): 388 to 771 s each on 8 vCPUs (AMD EPYC, AMD EPYC 9755, Intel Xeon).", "HSE06 saddle search and single point, in our DFT code, 9 runs (166 atoms): 33 to 58 s each on one H100.", "the molecule H₂ in each method, in our DFT code (2 atoms): 44 s on one H200."]}